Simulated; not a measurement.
{"formula": "BaCaMgAsP", "space_group": "Cmc2_1", "property": "spontaneous polarisation and its reversal", "method": {"name": "r²SCAN+rVV10, by the Berry phase along a path from a relaxed non-polar structure, at 0 K", "program": "The DFT code, with our own scripts for that structure, the path, the branch and the barrier", "known_error": "In our tests on 22 ferroelectric phases, the polarisation at 0 K was typically 28% from the one measured at finite temperature and usually too high, by half or more in all five with barriers under 5 meV per atom. At worst it was 6.6 times the measured one in SrBi₂Ta₂O₉ and 3.5 times in Sn₂P₂S₆, or 1.9 and 2.3 times other published values, which we took up only after seeing those misses. No measurement tests the barrier or the field."}, "notes": ["The polarisation is the change from the reference, a non-polar structure halfway to the reversed crystal, on the one branch that the Berry phase follows over 6 points of a path from there to the crystal, which are interpolated and not relaxed. It is the charge that this route carries, and one that moves other atoms, or turns whole molecules, can give another size or the opposite sign.", "The reference was relaxed with its symmetry held, and is given with its own axes, origin and order of sites.", "The shifts of the crystal's sites run from the reference to the crystal, and are measured from the mean of the As atoms.", "The reference is the top of the path. Another route could be easier.", "The ideal field comes from the path's steepest slope of the energy against the polarisation, with the whole crystal turning over at once. Real crystals switch at far lower fields, by moving the walls between domains, if they don't break down first.", "The search went on to far references, which take a large shear, or a shift of over 1.2 Å for some atom or 0.56 Å as a root mean square.", "References were sought only in the crystal's primitive cell. An antipolar order that needs a larger cell wasn't tried, and could lie far lower, even below the crystal."], "caution": "The crystal's structure or ground state is in some doubt; see the notes after the results.", "values": {"spontaneous_polarisation_μC_per_cm2": 16.0, "switching_barrier_upper_bound_meV_per_atom": 49.3, "polar_well_depth_upper_bound_meV_per_atom": 49.3, "ideal_switching_field_upper_bound_MV_per_cm": 29.9, "its_components_along_the_axes_μC_per_cm2": {"c": 16.0}, "quanta_between_branches_μC_per_cm2": {"c": 42.0}, "shifts_along_the_polarisation_Å": {"Ba": -0.12, "Ca": 0.3, "Mg": 0.88, "As": 0.0, "P": 0.24}, "reference_band_gap_eV": 0.23, "reference_energy_above_the_crystal_meV_per_atom": 49.3, "reference_structure": {"space_group": "Cmcm", "cell": {"a": 4.498, "b": 17.409, "c": 6.863}, "sites": [["Ba", "4c", 0, 0.1975, 0.25], ["Ca", "4a", 0, 0, 0], ["Mg", "4c", 0, 0.4048, 0.25], ["As", "4c", 0, 0.5585, 0.25], ["P", "4c", 0, 0.8414, 0.25]]}}, "structure": {"cell": {"a": 4.394, "b": 17.381, "c": 7.118}, "sites": [["Ba", "4a", 0, 0.2018, 0], ["Ca", "4a", 0, 0.0287, 0.309], ["Mg", "4a", 0, 0.4066, 0.1412], ["As", "4a", 0, 0.4443, 0.5171], ["P", "4a", 0, 0.1613, 0.5511]], "relaxed_in": "r²SCAN+rVV10", "starting_structure": "a calculated one from the Open Quantum Materials Database"}, "ground_state": {"method": "r²SCAN+rVV10", "program": "dft", "energy_above_hull_meV_per_atom": 4, "magnetic_order": "none"}, "notes_on_the_results": {"notes": ["The path has a gap at every point that was calculated.", "A far one, in space group C2/c, lies 525 meV per atom above the crystal. It gives no polarisation, since it has no gap, or one under 0.15 eV, in r²SCAN+rVV10 (whose gaps are usually too narrow).", "A far one, in space group Cmcm, lies 636 meV per atom above the crystal. It gives no polarisation, since it has no gap, or one under 0.15 eV, in r²SCAN+rVV10 (whose gaps are usually too narrow).", "The remaining notes are on the crystal's structure and ground state.", "At its size, the gap in r²SCAN+rVV10 is typically 20 to 40% too narrow, by our tests, and can be under half the real one."]}, "run_times": {"this_property": ["r²SCAN+rVV10 relaxation, 2 runs (10 atoms, 40 k-points): 23 s (7 steps) and 38 s (10 steps) on 4 vCPUs (AMD EPYC).", "r²SCAN+rVV10 relaxation, 6 runs (10 atoms): from 10 s (80 k-points, 2 steps) to 23 s (135 k-points, 6 steps) on 16 vCPUs (AMD EPYC), summing to 1.7 min.", "r²SCAN+rVV10 single point (10 atoms, 162 k-points): 20 s on 4 vCPUs (AMD EPYC).", "r²SCAN+rVV10 single point, 2 runs (10 atoms): 11 s (288 k-points) and 14 s (336 k-points) on 16 vCPUs (AMD EPYC).", "r²SCAN+rVV10 single point with band energies (10 atoms, 120 k-points, bands at 119 k-points): 15 s on 16 vCPUs (AMD EPYC).", "r²SCAN+rVV10 single point with band energies, 2 runs (10 atoms, 120 k-points): 14 s (bands at 7 k-points) and 16 s (bands at 16 k-points) on 4 vCPUs (AMD EPYC).", "r²SCAN+rVV10 single point with Berry-phase polarisation, 6 runs (10 atoms, 245 k-points): 62 to 85 s each on 4 vCPUs (AMD EPYC), summing to 7.8 min.", "The learned potential PET-OMat, screening of polarisation-switching paths (10 atoms, 2 paths): 11 s on 4 vCPUs (Intel Xeon).", "Together these used 77 vCPU-minutes."]}}